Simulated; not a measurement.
{"formula": "Ba2RhP", "space_group": "Amm2", "property": "plasma frequency and Fermi velocity", "method": {"name": "r²SCAN+rVV10", "program": "The DFT code and BoltzTraP2 26.3.1", "known_error": "In our tests on 28 metals, its plasma frequencies missed the measured ones by 13% in the median and were mostly too high, most of all in the magnets Fe and FeSn, at 1.7 and 2.6 times the measured."}, "notes": ["BoltzTraP2 interpolated the bands from 5387 irreducible k-points. The sums over the Fermi surface are at 300 K, without spin–orbit coupling. The plasma frequency is Drude's, unscreened. All electrons are taken to have one mean free path λ, which isn't calculated. Correlations that make electrons heavier are left out."], "caution": "Some of these results are doubtful; see the notes after them.", "structure": {"cell": {"a": 4.528, "b": 4.793, "c": 10.424}, "sites": [["Ba", "2a", 0, 0, 0], ["Ba", "2b", 0.5, 0, 0.2962], ["Rh", "2a", 0, 0, 0.6822], ["P", "2b", 0.5, 0, 0.6063]], "relaxed_in": "r²SCAN+rVV10", "starting_structure": "a calculated one from the Alexandria database"}, "values": {"plasma_frequency_eV": 1.32, "rms_fermi_velocity_1e5_m_per_s": 3.09, "resistivity_times_mean_free_path_1e-16_ohm_m2": 101, "lowest_plasma_frequency_eV": 0.76, "highest_plasma_frequency_eV": 1.99, "resistivity_times_mean_free_path_along_best_axis_1e-16_ohm_m2": 49.8, "resistivity_times_mean_free_path_along_worst_axis_1e-16_ohm_m2": 226}, "ground_state": {"method": "r²SCAN+rVV10", "program": "dft", "energy_above_hull_meV_per_atom": 36, "magnetic_order": "none"}, "notes_on_the_results": {"notes": ["The plasma frequency is 1.99 eV along a, 0.84 along b and 0.76 along c, with a root mean square of 1.32. On their own k-mesh, these sums have 0.20 states per eV and atom at the Fermi level.", "The resistivity times λ is 49.8 × 10⁻¹⁶ Ω m² along a, 194 along b and 226 along c, with a harmonic mean of 101.", "In this method it has few carriers, whose number rests on a slight overlap of the bands, so these figures are only rough."]}, "run_times": {"this_property": ["r²SCAN+rVV10 single point with band energies (4 atoms, 420 k-points, bands at 117 k-points): 29 s on 4 vCPUs (Intel Xeon).", "r²SCAN+rVV10 single point with band energies, 9 runs (4 atoms, 420 k-points): from 5 s (bands at 320 k-points) to 26 s (bands at 2,694 k-points) on 16 vCPUs, summing to 1.8 min.", "BoltzTraP2, band interpolation and Boltzmann transport, 4 runs (4 atoms, 3 bands): from 2 s (117 irreducible k-points) to 22 s (2,071 irreducible k-points) on 4 vCPUs (AMD EPYC), summing to 30 s.", "BoltzTraP2, band interpolation and Boltzmann transport (4 atoms, 3 bands, 5,387 irreducible k-points): 75 s on 32 vCPUs (AMD EPYC).", "Together these used 72 vCPU-minutes."]}}